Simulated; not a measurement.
{"step": "Cu(hfac)* + O* → Cu(CF3C(O)CC(CF3)O)* + OH*", "abbreviations": {"hfac": "hexafluoroacetylacetonate, C5HO2F6"}, "face": "Cu(111)", "about": "Part of a network of reactions for the thermal atomic layer deposition of Cu on itself. The slab was cut from the crystal at rev-vdW-DF2's lattice (a = 3.608 Å), and is 6.2 Å thick, with its lowest 50% of atoms held. In rev-vdW-DF2's tests of this slab with Cl, CO and an adatom, a finer k-mesh than the energies' moved an energy of adsorption by up to 0.02 eV (1.4%), a wider cell (where the site was the same) by 0.03 eV (2.2%), and more held layers by 0.04 eV (3.0%), where the percentages are of those energies' mean size.", "method": "Plane-wave PAW DFT in our DFT code. rev-vdW-DF2 made the structures and vibrations, from starts that learned potentials proposed, and r²SCAN+rVV10, optB88-vdW and RPBE are single points on those structures. optB88-vdW is close kin to rev-vdW-DF2, so their agreement shows little, and RPBE has no dispersion, so it binds large fragments too weakly. A star marks what is adsorbed. Each fragment is alone in its cell on a clean face, where a film that grows is crowded and rough. Energies are electronic, with no zero-point energy unless they say so. The slab is Cu100, with its lowest 50 atoms held, in a cell of 1.41 nm² by 25 Å, with a dipole correction. Its k-mesh is 2×2 shifted for structures and 3×3 shifted for energies, which are extrapolated from a Gaussian smearing of 0.2 eV. Each energy had a search for lower electronic states. rev-vdW-DF2's also tested for a magnet, and the other methods have spin only where it found one. Wavenumbers are with the slab held still, so by the reduced mass the stretch of a bond to one of its atoms is too low, by up to about half where that atom is much the lighter. Reactants and products are each at their lowest found, and apart, from runs that aren't among those timed here. Atoms count as bonded within 1.22 times the sum of their covalent radii plus 0.1 Å, and hollows of different stacking aren't told apart.", "search": "The learned potential PET-MAD began 18 scans and 40 guesses with the bonds half made, and refined the lowest, which it also tried at 24 other places. Another learned potential climbed from 32 copies of the lowest tops. DFT tried 3 of the lowest paths, and a lower one may exist. Moves between sites and conformers are taken to be faster than the step. One calculator jumped between all these structures, which is the likely cause of any warning on its trajectory's energy.", "known_errors": ["Against 15 barriers of small molecules on Ru, Rh, Ir and NiAl, derived from measurements (three are those of functionals that match molecular beams, one of them RPBE), the mean absolute error was 0.41 eV (46% of the mean size) in rev-vdW-DF2, 0.50 (55%) in r²SCAN+rVV10, 0.35 (39%) in optB88-vdW and 0.16 (18%) in RPBE. On average rev-vdW-DF2 put the 7 from the gas 0.56 eV (77%) too low, the 5 splittings on the surface 0.29 eV (31%) too low and the 3 recombinations 0.28 eV (22%) too high. In rev-vdW-DF2, 29 differences between them of over 0.2 eV (0.87 on average) were 58% off, and 86% had the right sign. So rev-vdW-DF2 missed our pass mark (0.2 eV and 25%, with differences under 50% off and 85% right in sign). RPBE met it. Trends between faces are barely tested. No measured case had a halogen, a precursor or a large ligand, or was on Mo or a silicide.", "In all 26 whole reactions that were checked against tabulated enthalpies (of metal halides, carbonyls and RuO₄), all four methods put the way from the gaseous precursor to the film too far uphill, by a mean 1.6 to 1.9 eV a molecule (47% to 57% of the mean size). Their spread doesn't show this error, and how it's shared among the steps is unknown.", "A random 162 steps were searched again on PET-MAD alone, about three times as hard and from another seed. In rev-vdW-DF2 its top was over 0.1 eV lower (about 14% of a typical barrier) in 24, and that much higher in 11. Only 10 of the lower ones were converged saddles that lead to the products, and those were at most 0.5 eV lower.", "As a test of the program alone, VASP made r²SCAN+rVV10 single points on the same structures for 1099 steps of smaller fragments without spin. Its barriers differed from our DFT code's by a mean 0.004 eV (0.6% of their mean size), and by at most 0.03."], "outcome": "The top is a saddle that was converged on DFT's forces, with a negative curvature along its mode. DFT relaxations from its two sides gave the structures before and after it. Those could stop at 0.05 eV/Å, so either may be a shelf and no true minimum.", "top_above_the_reactants_eV": {"rev-vdW-DF2": 1.69, "r²SCAN+rVV10": 1.59, "optB88-vdW": 1.69, "RPBE": 2.45, "range": "0.86 eV, 46% of their mean size (0.10 eV without RPBE)"}, "reaction_energy_eV": {"rev-vdW-DF2": 0.27, "r²SCAN+rVV10": 0.03, "optB88-vdW": 0.31, "RPBE": 1.03, "range": "1.00 eV, 244% of their mean size (0.28 eV without RPBE)", "signs": "too near zero to tell"}, "rates": {"about": "By transition-state theory, at kT/h over the highest in free energy of the top and the two sides, with no tunnelling, diffusion or count of equivalent paths. Where two fragments meet, a constant is per site, and is to be multiplied by both coverages. The adsorbate's atoms vibrate harmonically on a rigid slab, with imaginary modes and those under 50 cm⁻¹ raised to that, which understates the entropy of what is loosely bound.", "°C": [200, 300, 400], "forward": {"rev-vdW-DF2_zero_point_change_to_the_top_eV": -0.18, "rev-vdW-DF2_prefactor_over_the_top_at_300_°C_per_s": "3.6e+12", "log10_rate_constant_per_s": {"rev-vdW-DF2": [-3.6, -0.7, 1.3], "r²SCAN+rVV10": [-2.5, 0.2, 2.0], "optB88-vdW": [-3.6, -0.7, 1.3], "RPBE": [-11.7, -7.5, -4.4], "range": [9.2, 7.7, 6.4], "range_without_RPBE": [1.1, 0.9, 0.7]}}, "backward": {"rev-vdW-DF2_zero_point_change_to_the_top_eV": -0.11, "rev-vdW-DF2_prefactor_over_the_top_at_300_°C_per_s": "4.9e+12", "log10_rate_constant_per_s": {"rev-vdW-DF2": [-1.3, 1.1, 2.8], "r²SCAN+rVV10": [-2.8, -0.1, 1.8], "optB88-vdW": [-0.9, 1.5, 3.1], "RPBE": [-1.4, 1.1, 2.8], "range": [1.9, 1.6, 1.3], "range_without_RPBE": [1.9, 1.6, 1.3]}}}, "in_rev-vdW-DF2": {"apart": {"Cu(hfac)*": "Cu to 3 Cu", "O*": "O to 3 Cu", "Cu(CF3C(O)CC(CF3)O)*": "Cu to 3 Cu; O to 2 Cu; C to 2 Cu", "OH*": "O to 3 Cu"}, "along_the_path": {"before": {"eV_against_the_top_on_the_structures_mesh": -1.59, "parting_C4–H5_Å": 1.09, "forming_H5–O16_Å": 3.55, "bonded": "Cu to 3 Cu; O to 3 Cu"}, "top": {"eV_against_the_top_on_the_structures_mesh": 0.0, "parting_C4–H5_Å": 1.61, "forming_H5–O16_Å": 1.11, "bonded": "Cu to 3 Cu; C to 1 Cu; O to 2 Cu"}, "after": {"eV_against_the_top_on_the_structures_mesh": -0.44, "parting_C4–H5_Å": 4.3, "forming_H5–O16_Å": 0.97, "bonded": "Cu to 3 Cu; C to 1 Cu; C to 2 Cu; O to 3 Cu"}}, "at_the_top": {"bonds_to_the_slab_Å": {"Cu1–Cu(s)": [2.4, 2.42, 2.5], "C4–Cu(s)": [2.14], "O16–Cu(s)": [1.91, 1.92]}, "own_bonds_Å": {"Cu1–O2": 2.06, "O2–C3": 1.26, "C3–C4": 1.44, "C4–C6": 1.44, "Cu1–O7": 2.02, "C6–O7": 1.26, "C6–C8": 1.56, "C8–F9": 1.35, "C8–F10": 1.35, "C8–F11": 1.35, "C3–C12": 1.55, "C12–F13": 1.36, "C12–F14": 1.35, "C12–F15": 1.35}, "bader_charge_e": -1.28, "bader_charges_e": {"Cu1": 0.47, "O2": -1.09, "C3": 0.8, "C4": -0.33, "C6": 0.8, "O7": -1.09, "C8": 1.74, "F9": -0.65, "F10": -0.64, "F11": -0.61, "C12": 1.74, "F13": -0.65, "F14": -0.61, "F15": -0.64, "O16": -1.06}, "work_function_eV": {"clean": 5.04, "with_it": 5.67}, "d_band_centre_of_the_bonded_atoms_when_clean_eV": -2.45, "largest_move_of_a_slab_atom_Å": 0.23, "wavenumbers_cm-1": "437i 34 39 43 45 50 59 66 87 101 116 149 156 192 202 217 241 251 317 364 369 376 438 444 469 486 501 549 562 625 681 698 721 753 773 890 1025 1067 1082 1094 1099 1104 1181 1222 1296 1352 1382 1475", "structure_Å": "Cu1 0.00 0.00 1.91; O2 1.54 1.04 2.78; C3 2.66 0.48 2.66; C4 2.98 -0.88 2.27; H5 4.46 -1.43 1.98; C6 1.96 -1.79 2.73; O7 0.72 -1.60 2.90; C8 2.41 -3.16 3.33; F9 3.59 -3.61 2.84; F10 1.49 -4.13 3.10; F11 2.54 -3.02 4.66; C12 3.83 1.32 3.24; F13 5.03 1.04 2.66; F14 3.94 1.07 4.56; F15 3.62 2.65 3.09; O16 5.33 -1.81 1.40; Cu(s) -1.47 -0.82 0.07; Cu(s) 1.03 -0.87 -0.10; Cu(s) -0.23 1.41 -0.02; Cu(s) 3.51 -0.82 0.20; Cu(s) 6.24 -0.77 0.09; Cu(s) 4.89 -3.13 0.07"}}, "notes": ["Whatever has over nine atoms other than H is in a wider cell than the rest. Each energy is taken against its own cell's clean slab."], "run_times": ["a search for a fragment's poses with the learned potential PET-MAD (115 atoms): 1,420 s on 16 vCPUs (AMD EPYC).", "a search for a step's saddles with the learned potential PET-MAD (116 atoms): 928 s on 16 vCPUs (AMD EPYC).", "rev-vdW-DF2 search for a saddle and its ends in our DFT code, with the learned potential PET-MAD choosing the steps (116 atoms): 1,968 s on 16 vCPUs (AMD EPYC).", "rev-vdW-DF2 relaxation of a slab in our DFT code (100 atoms): 52 s on 16 vCPUs (AMD EPYC).", "rev-vdW-DF2 single point on a slab in our DFT code, with a search for lower electronic states, 3 runs (100 to 116 atoms): 39 to 812 s each on 16 vCPUs (AMD EPYC, Intel Xeon).", "r²SCAN+rVV10 single point on a slab in our DFT code, with a search for lower electronic states, 2 runs (100 to 116 atoms): 264 to 414 s each on 16 vCPUs (AMD EPYC).", "optB88-vdW single point on a slab in our DFT code, with a search for lower electronic states, 2 runs (100 to 116 atoms): 133 to 194 s each on 16 vCPUs (Intel Xeon).", "RPBE single point on a slab in our DFT code, with a search for lower electronic states, 2 runs (100 to 116 atoms): 85 to 118 s each on 16 vCPUs (AMD EPYC, Intel Xeon).", "searches for saddles and their ends with a learned potential, and not DFT (116 atoms): 40 s on one shared H100.", "rev-vdW-DF2 force constants of an adsorbate by finite differences in our DFT code, 3 runs (116 atoms): 910 to 2,754 s each on 16 vCPUs (AMD EPYC, Intel Xeon)."]}